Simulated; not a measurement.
{"material": "amorphous Ta₂O₅", "defect": "Cl in place of O", "method": "These results are calculated by density functional theory, in the hybrid HSE06 unless a key names another functional. The film is modelled by 6 periodic cells, with no surface, which were chosen from 8 for a low energy and a wide gap. First the learned potential PET-MAD-S 1.6 quenched them from the melt at about 70 K/ps, with springs to keep hot anions from pairing. r²SCAN then aged each by keeping whichever of over 100 local disturbances lowered it, and r²SCAN+rVV10 relaxed it to zero stress. Plain r²SCAN then relaxed its atoms once more. Each site is a random O atom of a cell. The film only relaxes about the defect, and isn't melted or annealed with it, so an impurity that was there during growth may be bonded otherwise. Our plane-wave PAW DFT code relaxed each charge at fixed volume and spin, first in r²SCAN (500 eV) from distorted starts and from the neighbouring charges' structures, and then in HSE06 (450 eV) from the best of those, at Γ. Spin–orbit coupling and zero-point motion are left out. Charged cells have Kumagai and Oba's correction, and vertical levels that of Gake et al., both in our own code, with the film's dielectric constants from perturbation theory in r²SCAN, at Γ in one to three of its cells.", "known_error": "In our tests, mostly on vacancies, H and main-group guests in oxides and nitrides, a site's thermodynamic level in HSE06 moved by 0.05 eV in VASP at the same structures (root mean square), by 0.2 in a cell four times as large, and by 0.2 with 60% more starts, which moved a mean of six sites by 0.1. Most hardly moved, and a few by 1 eV or more. Those starts moved HSE06's vertical levels by 0.4 eV, and formation energies in both HSE06 and r²SCAN by 0.2, apart from two sites in Si₃N₄. Where we compared them, HSE06's gaps of such cells lay from about 1.5 eV under measured ones (SiO₂ and AlN) to about 1 over (Nb₂O₅), so whether a level near an edge is in a real film's gap isn't settled.", "check_against_measurements": "In HSE06, eleven vertical levels in amorphous oxides were 0.9 eV from measured absorption, photoemission and detrapping energies (root mean square), which misses our bar of 0.6, though an absorption also has the attraction that these leave out. The error in a change was 1.2 eV, against 2.1 for predicting none. HSE06's thermodynamic levels in two silicate glasses failed against redox potentials in melts: under 80% of pairs were in order, and changes were worse than predicting none. A melt compensates each charge and these cells don't, and the errors follow the defect's charge, by about 1 eV for each unit.", "definitions": "A level is the Fermi level at which two relaxed charges are equal in energy, whatever barrier lies between them. A vertical level keeps the atoms of its first charge, and has no attraction between electron and hole. Each method's edges are its own highest filled and lowest empty levels of the same cell with nothing added. They can be tail states, and they and the film's own traps can lie on the miscoordinated atoms that a fast quench leaves. U is the level at which a charge gains an electron less that at which it loses one. It is given only at sites where every carrier is on or beside the defect, so its mean needn't be the difference of the mean levels. A carrier counts as spread if under about half of it lies in a sphere of 15 atoms' volume. So small a cell can't hold a shallow, hydrogen-like state. A state with no unpaired electron is spin-restricted. Each method has its own state of each charge, which is the lowest that it found, except that one with a spread carrier has to be 0.7 eV lower to count, and one with a carrier trapped elsewhere 0.5 eV. Charges that weren't tried can be lower, as the film itself can trap further carriers. A bond is any contact within 0.45 Å of the covalent radii's sum that no third atom bridges at over 80°. Formation energies have the Fermi level at the method's own valence edge, and exchange atoms with Cl₂ molecules and O₂ molecules. They leave out what the glass itself gained, where undoing the defect shows a gain. An atom's spin or share is that in its Voronoi cell.", "charges_tried": ["+1", "0", "−1"], "site": "6 of 6", "place_angstrom": [10.74, 9.3, 8.57], "bonds_of_the_O_that_was_there_in_r2scan": "Ta at 1.85, Ta at 1.99 Å", "the_host_cells_atoms_by_number_of_bonds_in_r2scan": {"O": {"2": 54, "3": 21}, "Ta": {"4": 1, "5": 9, "6": 18, "7": 2}}, "structure_before_relaxing_made_from_the_r2scan_host": {"lattice_angstrom": [[11.771, -0.259, -0.158], [-0.258, 11.714, 0.072], [-0.147, 0.063, 10.835]], "positions_angstrom": {"O1": [6.88, 5.65, 2.78], "O2": [3.8, 0.93, 8.19], "O3": [10.75, 1.14, 3.87], "O4": [6.19, 8.53, 7.12], "O5": [8.62, 11.17, 3.33], "O6": [0.07, 5.25, 7.31], "O7": [11.25, 5.93, 4.68], "O8": [5.7, 2.17, 9.89], "O9": [7.59, 6.25, 7.73], "O10": [4.79, 5.9, 7.98], "O11": [0.36, 3.97, 9.86], "O12": [8.88, 4.71, 0.42], "O13": [8.34, 9.63, 6.53], "O14": [4.68, 4.22, 3.54], "O15": [10.03, 8.7, 3.91], "O16": [6.92, 3.32, 1.42], "O17": [3.72, 3.0, 0.75], "O18": [0.02, 7.33, 10.18], "O19": [7.99, 8.76, 2.0], "O20": [2.47, 4.02, 6.28], "O21": [2.38, 10.32, 9.46], "O22": [5.54, 10.63, 3.24], "O23": [1.29, 1.76, 7.26], "O24": [2.24, 11.01, 6.67], "O25": [1.93, 5.25, 3.95], "O26": [4.18, 1.75, 5.39], "O27": [5.2, 10.63, 8.81], "O28": [0.22, 9.36, 5.98], "O29": [8.71, 3.28, 3.51], "O30": [5.91, 9.42, 0.52], "O31": [2.63, 3.12, 8.89], "O32": [11.24, 0.87, 9.79], "O33": [4.19, 6.58, 5.5], "O34": [7.0, 7.18, 4.82], "O35": [10.67, 11.43, 1.7], "O36": [6.95, 1.12, 4.34], "O37": [3.32, 9.97, 1.47], "O38": [2.08, 2.46, 3.25], "O39": [4.24, 0.28, 0.14], "O40": [1.94, 1.11, 10.06], "O41": [7.75, 3.27, 7.35], "O42": [1.88, 0.48, 1.67], "O43": [-0.07, 3.37, 5.35], "O44": [5.27, 11.01, 6.23], "O45": [9.28, 1.61, 5.73], "O46": [8.77, 1.92, 9.84], "O47": [9.37, 9.86, 0.3], "O48": [9.12, 7.62, 10.1], "O49": [10.74, 8.2, 1.55], "O50": [4.25, 6.86, 3.08], "O51": [7.81, 0.35, 7.66], "O52": [9.7, 5.87, 2.59], "O53": [6.9, 6.97, 10.6], "O54": [1.86, 6.74, 6.01], "O55": [1.03, 7.52, 3.08], "O56": [8.87, 1.57, 1.63], "O57": [0.51, 10.06, 0.28], "O58": [6.21, 4.84, 5.71], "O59": [0.43, 10.75, 3.52], "O60": [9.99, 5.4, 8.98], "O61": [2.64, 8.86, 4.65], "O62": [4.86, 3.24, 7.58], "O63": [4.79, 1.31, 2.74], "O64": [1.16, 0.84, 4.98], "O65": [9.68, 7.58, 6.49], "O66": [11.65, 2.16, 1.5], "O67": [6.76, 0.35, 0.83], "O68": [10.55, 11.29, 6.5], "O69": [6.91, 4.48, 9.39], "O70": [3.49, 8.67, 7.61], "O71": [2.02, 6.32, 8.67], "O72": [3.15, 11.3, 4.21], "O73": [10.78, 2.15, 7.67], "O74": [7.52, 9.66, 9.23], "Ta75": [7.51, 8.73, 10.9], "Ta76": [8.28, 4.61, 2.24], "Ta77": [7.33, 2.0, 0.21], "Ta78": [5.55, 5.86, 4.2], "Ta79": [9.51, 9.79, 2.37], "Ta80": [8.82, 1.89, 7.7], "Ta81": [6.67, 10.31, 7.66], "Ta82": [0.74, 2.27, 9.05], "Ta83": [7.74, 7.66, 6.42], "Ta84": [3.79, 2.84, 2.63], "Ta85": [1.61, 10.39, 4.97], "Ta86": [8.26, 5.8, 9.72], "Ta87": [5.14, 0.19, 4.53], "Ta88": [2.67, 7.04, 4.08], "Ta89": [10.46, 1.18, 0.57], "Ta90": [0.7, 1.01, 3.05], "Ta91": [11.39, 1.3, 5.82], "Ta92": [3.27, 2.45, 6.86], "Ta93": [0.82, 4.99, 5.5], "Ta94": [3.26, 6.86, 7.36], "Ta95": [0.15, 5.69, 9.08], "Ta96": [8.71, 1.35, 3.82], "Ta97": [3.45, 10.6, 8.03], "Ta98": [10.39, 9.36, 6.75], "Ta99": [3.81, 2.0, 9.96], "Ta100": [5.1, 10.8, 1.44], "Ta101": [10.8, 8.6, 10.43], "Ta102": [10.94, 7.14, 3.25], "Ta103": [6.14, 4.61, 7.6], "Ta104": [2.13, 10.98, 0.42], "Cl105": [10.74, 9.3, 8.57]}}, "gap_in_hse06_ev": 4.88, "gap_in_r2scan_ev": 3.79, "levels": [{"charges": "+1/0", "above_valence_edge_in_hse06_ev": 4.43, "below_conduction_edge_in_hse06_ev": 0.45, "above_valence_edge_in_r2scan_ev": 3.64, "notes_on_hse06": ["Here the spin changes on the atoms beside the Cl, and hardly on the Cl itself."]}, {"charges": "0/−1", "above_valence_edge_in_hse06_ev": 4.46, "below_conduction_edge_in_hse06_ev": 0.41, "above_valence_edge_in_r2scan_ev": 3.59, "notes_on_hse06": ["Here a carrier lies mainly on the film's atoms beyond the defect's first neighbours at charge −1, in a trap that the film has anyway or that the defect made."]}], "vertical_levels": [{"from_charge": "0", "to_charge": "+1", "above_valence_edge_in_hse06_ev": 3.48, "below_conduction_edge_in_hse06_ev": 1.39}], "states_in_hse06": [{"charge": "+1", "unpaired_electrons": 0, "lowest_of_the_charges_tried_at_fermi_levels": "below 4.43 eV", "formation_energy_in_hse06_ev": -1.33, "formation_energy_in_r2scan_ev": -0.7, "correction_included_in_hse06_ev": 0.15, "bonds_of_the_added_Cl": "Ta at 2.37, Ta at 2.93 Å", "unpaired_electrons_tried_in_either_method": [0], "starts": {"HSE06": 1, "r²SCAN": 6}, "largest_force_ev_per_angstrom": 0.029, "relaxed_positions_of_atoms_that_moved_over_0.15_angstrom": {"O5": [8.35, 11.42, 3.36], "O6": [0.13, 5.12, 7.43], "O7": [11.25, 5.8, 4.77], "O8": [5.64, 2.34, 9.97], "O9": [7.7, 6.26, 7.6], "O12": [8.97, 5.4, 0.55], "O13": [8.4, 9.49, 6.51], "O15": [9.83, 9.28, 4.16], "O16": [7.21, 3.6, 1.29], "O18": [0.22, 6.94, 10.79], "O21": [2.41, 10.18, 9.63], "O22": [5.62, 10.8, 3.25], "O24": [1.97, 10.74, 6.8], "O27": [5.15, 10.56, 8.55], "O28": [0.14, 9.06, 5.4], "O29": [8.91, 3.51, 3.39], "O30": [5.95, 9.69, 0.47], "O32": [11.16, 0.75, 9.74], "O34": [6.76, 7.2, 4.75], "O35": [10.73, 11.23, 1.92], "O36": [6.96, 1.56, 4.22], "O37": [3.35, 10.09, 1.58], "O38": [1.93, 2.49, 3.28], "O42": [1.99, 0.67, 1.6], "O44": [5.74, 11.18, 6.01], "O47": [8.95, 10.66, 0.53], "O48": [9.37, 8.1, 10.33], "O49": [10.66, 8.35, 2.0], "O52": [9.48, 6.31, 3.07], "O53": [7.03, 7.39, 10.19], "O55": [0.87, 7.54, 3.34], "O59": [0.86, 10.73, 3.32], "O60": [10.09, 5.73, 9.01], "O61": [2.79, 8.83, 4.69], "O63": [4.64, 1.3, 2.7], "O65": [9.62, 7.48, 5.76], "O66": [11.53, 1.78, 1.37], "O67": [6.65, 0.62, 0.93], "O68": [10.59, 11.18, 6.39], "O69": [7.14, 4.63, 9.41], "O72": [3.35, 11.32, 4.5], "O74": [7.65, 9.95, 9.13], "Ta75": [7.55, 9.12, 10.8], "Ta76": [8.38, 4.98, 2.32], "Ta77": [7.37, 2.17, 0.2], "Ta78": [5.41, 5.79, 4.19], "Ta79": [9.24, 10.05, 2.51], "Ta83": [7.71, 7.59, 6.24], "Ta84": [3.61, 2.81, 2.59], "Ta85": [1.81, 10.39, 4.9], "Ta86": [8.32, 6.06, 9.67], "Ta87": [5.34, 0.42, 4.5], "Ta89": [10.27, 0.76, 0.49], "Ta96": [8.75, 1.63, 3.75], "Ta97": [3.29, 10.55, 8.12], "Ta98": [10.34, 9.37, 6.19], "Ta100": [5.1, 10.99, 1.48], "Ta101": [11.08, 8.2, 11.07], "Ta102": [10.88, 7.41, 3.88], "Cl105": [11.39, 8.68, 8.2]}}, {"charge": "0", "unpaired_electrons": 1, "carriers": "on or beside the defect", "lowest_of_the_charges_tried_at_fermi_levels": "above 4.43 eV and below 4.46 eV", "formation_energy_in_hse06_ev": 3.1, "formation_energy_in_r2scan_ev": 2.94, "bonds_of_the_added_Cl": "Ta at 2.47, Ta at 2.82 Å", "atoms_with_most_spin": [{"atom": "Ta98", "spin": 0.66, "from_the_added_atom_angstrom": 2.5, "bonds": "O at 1.88, O at 1.99, O at 2.06, O at 2.09, O at 2.12, Cl at 2.47 Å"}], "unpaired_electrons_tried_in_either_method": [1], "starts": {"HSE06": 1, "r²SCAN": 11}, "largest_force_ev_per_angstrom": 0.043, "relaxed_positions_of_atoms_that_moved_over_0.15_angstrom": {"O5": [8.36, 11.41, 3.34], "O6": [0.13, 5.15, 7.42], "O8": [5.63, 2.37, 9.97], "O9": [7.72, 6.28, 7.6], "O12": [8.96, 5.4, 0.54], "O15": [9.89, 9.3, 4.14], "O16": [7.22, 3.6, 1.28], "O18": [0.24, 6.94, 10.79], "O21": [2.44, 10.21, 9.63], "O22": [5.62, 10.79, 3.24], "O24": [2.01, 10.74, 6.78], "O27": [5.16, 10.55, 8.56], "O28": [0.2, 8.98, 5.4], "O29": [8.91, 3.5, 3.39], "O30": [5.97, 9.69, 0.46], "O34": [6.76, 7.23, 4.74], "O35": [10.75, 11.23, 1.92], "O36": [6.95, 1.52, 4.23], "O37": [3.36, 10.08, 1.57], "O38": [1.94, 2.47, 3.32], "O42": [2.0, 0.66, 1.62], "O44": [5.67, 11.15, 6.03], "O47": [8.98, 10.66, 0.51], "O48": [9.36, 8.08, 10.3], "O49": [10.69, 8.35, 1.94], "O52": [9.51, 6.32, 3.05], "O53": [7.02, 7.4, 10.19], "O55": [0.91, 7.54, 3.3], "O59": [0.86, 10.71, 3.32], "O60": [10.1, 5.74, 9.01], "O61": [2.83, 8.81, 4.67], "O64": [1.08, 0.68, 4.98], "O65": [9.6, 7.5, 5.71], "O66": [11.54, 1.78, 1.4], "O67": [6.65, 0.62, 0.92], "O69": [7.14, 4.65, 9.4], "O72": [3.32, 11.3, 4.47], "O74": [7.66, 9.96, 9.12], "Ta75": [7.56, 9.12, 10.78], "Ta76": [8.41, 4.99, 2.32], "Ta77": [7.37, 2.18, 0.2], "Ta79": [9.26, 10.04, 2.5], "Ta81": [6.7, 10.29, 7.49], "Ta83": [7.72, 7.62, 6.23], "Ta84": [3.61, 2.82, 2.62], "Ta85": [1.78, 10.33, 4.91], "Ta86": [8.32, 6.09, 9.66], "Ta87": [5.3, 0.39, 4.5], "Ta89": [10.28, 0.76, 0.5], "Ta96": [8.74, 1.62, 3.76], "Ta97": [3.32, 10.56, 8.12], "Ta98": [10.35, 9.39, 6.2], "Ta100": [5.11, 10.98, 1.47], "Ta101": [11.09, 8.21, 10.99], "Ta102": [10.93, 7.44, 3.87], "Cl105": [11.52, 8.61, 8.23]}}, {"charge": "−1", "unpaired_electrons": 0, "carriers": "some trapped elsewhere in the film", "lowest_of_the_charges_tried_at_fermi_levels": "above 4.46 eV", "formation_energy_in_hse06_ev": 7.57, "formation_energy_in_r2scan_ev": 6.53, "correction_included_in_hse06_ev": -0.03, "bonds_of_the_added_Cl": "Ta at 2.53, Ta at 2.80 Å", "trapped_pairs": [{"what": "a pair of electrons", "mainly_on": [{"atom": "Ta98", "share": 0.29, "from_the_added_atom_angstrom": 2.5, "bonds": "O at 1.90, O at 2.00, O at 2.01, O at 2.09, O at 2.15, Cl at 2.53 Å"}, {"atom": "Ta102", "share": 0.26, "from_the_added_atom_angstrom": 4.6, "bonds": "O at 1.90, O at 1.96, O at 2.02, O at 2.14, O at 2.15, O at 2.18 Å"}]}], "other_minima": [{"uncorrected_energy_over_this_in_hse06_ev": 0.22, "unpaired_electrons": 2}, {"uncorrected_energy_over_this_in_hse06_ev": 0.33, "unpaired_electrons": 2}], "unpaired_electrons_tried_in_either_method": [0, 2], "starts": {"HSE06": 4, "r²SCAN": 23}, "largest_force_ev_per_angstrom": 0.025, "relaxed_positions_of_atoms_that_moved_over_0.15_angstrom": {"O1": [6.75, 5.59, 2.93], "O5": [8.47, 11.47, 3.27], "O8": [5.65, 2.41, 10.0], "O9": [7.46, 6.15, 7.73], "O10": [4.75, 5.8, 8.09], "O11": [0.2, 3.85, 9.81], "O12": [8.95, 5.44, 0.59], "O13": [8.22, 9.48, 6.36], "O14": [4.48, 4.08, 3.41], "O15": [9.58, 9.12, 4.14], "O16": [7.25, 3.65, 1.35], "O17": [3.58, 3.12, 0.6], "O18": [0.19, 6.98, 10.72], "O19": [8.02, 8.82, 1.81], "O21": [2.49, 10.33, 9.76], "O22": [5.76, 10.91, 3.17], "O24": [2.16, 10.73, 6.68], "O27": [5.14, 10.62, 8.42], "O28": [0.24, 9.3, 5.14], "O29": [9.03, 3.56, 3.4], "O30": [6.03, 9.81, 0.38], "O31": [2.47, 3.08, 8.82], "O32": [11.14, 0.7, 9.71], "O33": [4.11, 6.45, 5.59], "O34": [6.72, 7.04, 4.9], "O35": [10.79, 11.25, 1.94], "O36": [7.03, 1.64, 4.15], "O37": [3.51, 10.18, 1.57], "O38": [1.9, 2.59, 3.35], "O42": [2.32, 1.0, 1.65], "O44": [5.85, 11.22, 5.91], "O46": [8.78, 1.98, 9.7], "O47": [9.0, 10.7, 0.47], "O48": [9.39, 8.16, 10.27], "O49": [10.73, 8.47, 1.87], "O50": [4.15, 6.74, 3.14], "O52": [9.5, 6.39, 3.05], "O53": [7.04, 7.4, 10.2], "O55": [1.04, 7.63, 3.24], "O56": [9.0, 1.75, 1.48], "O58": [5.98, 4.66, 5.83], "O59": [1.22, 10.85, 2.96], "O60": [10.01, 5.71, 9.02], "O61": [2.9, 8.86, 4.71], "O62": [4.75, 3.16, 7.82], "O64": [1.13, 0.6, 4.85], "O65": [9.45, 7.35, 6.43], "O66": [11.65, 1.76, 1.29], "O67": [6.79, 0.73, 0.81], "O68": [10.56, 11.08, 6.17], "O69": [7.18, 4.46, 9.53], "O70": [3.4, 8.56, 7.81], "O72": [3.47, 11.37, 4.39], "O73": [10.79, 1.96, 7.59], "O74": [7.68, 9.97, 9.04], "Ta75": [7.59, 9.15, 10.71], "Ta76": [8.41, 5.04, 2.4], "Ta77": [7.44, 2.36, 0.11], "Ta78": [5.33, 5.66, 4.22], "Ta79": [9.31, 9.99, 2.47], "Ta81": [6.73, 10.33, 7.41], "Ta82": [0.66, 2.13, 9.02], "Ta83": [7.53, 7.57, 6.42], "Ta84": [3.53, 2.75, 2.45], "Ta85": [1.9, 10.42, 4.77], "Ta86": [8.26, 6.0, 9.71], "Ta87": [5.41, 0.5, 4.43], "Ta89": [10.3, 0.74, 0.48], "Ta90": [0.78, 1.0, 2.92], "Ta91": [11.37, 1.11, 5.74], "Ta96": [8.83, 1.65, 3.69], "Ta97": [3.29, 10.52, 8.16], "Ta98": [10.29, 9.01, 6.01], "Ta100": [5.24, 11.15, 1.4], "Ta101": [11.13, 8.32, 10.9], "Ta102": [10.99, 7.54, 3.78], "Ta104": [2.17, 11.1, 0.68], "Cl105": [11.57, 8.72, 8.17]}}]}